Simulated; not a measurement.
{"formula": "CuCoO2", "space_group": "R-3m", "property": "orbital make-up of the electronic states", "method": {"name": "r²SCAN+U (U = 2.3 eV on Co), with Löwdin's projections of the states", "program": "our DFT code", "known_error": "In our tests on eleven compounds of Cr to Ni, VASP's U, which acts on other orbitals than our DFT code's, gave the d states 1 to 9 points more of the valence edge, in one made the lowest empty state another band's, and moved the d states' centre up by up to 0.4 eV and the anion's p down by up to 0.6 in the five where those were compared, while another choice of orbitals often changes a share by 10 to 60% of itself."}, "notes": ["Our DFT code projects the states on free atoms' orbitals, made orthogonal by Löwdin's method, and our own script averages over energy, so counts and shares are approximate.", "A shell's centre is the mean energy of the middle 80% of its filled states, over all its element's atoms, and its marks are the means around their 10% and 90% points. Its count includes its share of the bonds, so a formally empty shell has one too.", "What a shell has below the lowest energy that is counted, as in the 2s bands of N, O and F, is left out, so its count can be short.", "Energies are from the valence-band top, and states are counted down to −12 eV. A shell may have gaps between its marks, so its centre is a mean and needn't be a level. Weight in a distant band can pull a mark far out, and the centre too.", "The U lowers the filled states of the shell that it acts on and raises the empty ones, so these figures depend on its size.", "The shares of the highest filled and the lowest empty state are means over any states that are degenerate with them. Those within 0.3 eV can differ, since a flatter band nearby can outweigh that state.", "The rest of the states lies in shells that aren't named, such as most elements' outer s, or in no orbital, as between the atoms. Most metals' empty p shells aren't projected on, so their neighbours' counts and shares take in part of that weight.", "The remaining notes are on the crystal's structure and ground state.", "r²SCAN+U puts Cu's and Ag's filled d levels too high, so such a compound's gap is typically 0.8 to 1.5 eV too narrow, and can close."], "structure": {"cell": {"a": 2.837, "c": 16.887}, "sites": [["Cu", "3a", 0, 0, 0], ["Co", "3b", 0, 0, 0.5], ["O", "6c", 0, 0, 0.1088]], "relaxed_in": "r²SCAN+U (U = 2.3 eV on Co)", "starting_structure": "a guess, made by putting other elements into another crystal's structure, and relaxing or resizing it with learned potentials"}, "values": {"filled_shells": {"Cu 3d": {"electrons_per_atom": 9.6, "centre_eV": -1.78, "lower_mark_eV": -3.7, "upper_mark_eV": -0.8}, "Co 3d": {"electrons_per_atom": 7.2, "centre_eV": -2.93, "lower_mark_eV": -6.3, "upper_mark_eV": -1.5}, "O 2p": {"electrons_per_atom": 5.0, "centre_eV": -4.98, "lower_mark_eV": -7.3, "upper_mark_eV": -1.7}}, "shares_within_0.3_eV_of_the_valence_band_top_percent": {"Cu 3d": 68, "O 2p": 14, "Co 3d": 7, "the rest": 11}, "shares_within_0.3_eV_of_the_conduction_band_bottom_percent": {"Co 3d": 62, "O 2p": 8, "Cu 3d": 7, "the rest": 22}, "shares_of_the_highest_filled_state_percent": {"Cu 3d": 65, "O 2p": 16, "Co 3d": 10, "the rest": 9}, "shares_of_the_lowest_empty_state_percent": {"Co 3d": 64, "Cu 3d": 9, "O 2p": 4, "the rest": 23}}, "ground_state": {"method": "r²SCAN+U", "program": "our DFT code", "energy_above_hull_meV_per_atom": 0, "magnetic_order": "none"}, "notes_on_the_results": {"notes": ["The remaining notes are on the crystal's structure and ground state.", "The crystal's relaxation began in space group C2/m with 4 atoms in the primitive cell, and ended within 0.03 Å of the higher symmetry of space group R-3m."]}, "run_times": {"this_property": ["Our DFT code, r²SCAN+U single point with density of states (4 atoms, 10×10×10 k-mesh, 23×23×23 k-mesh for the density of states): 37 s on 4 vCPUs (AMD EPYC)."]}}